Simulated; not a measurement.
{"step": "SiCl* + H* → HCl* + Si*", "face": "CoSi₂(110)", "about": "Part of a network of reactions for the thermal atomic layer deposition of CoSi2 on itself. The slab was cut from the crystal at rev-vdW-DF2's lattice (a = 5.349 Å), and is 7.6 Å thick, with its lowest 60% of atoms held and Co and Si outermost. In rev-vdW-DF2 its surface energy is 16% above that of the lowest face that was tried, (111), at chemical potentials midway between those of the film's equilibria with its two neighbouring solids. In rev-vdW-DF2's tests of this slab with Cl, CO and an adatom, a finer k-mesh than the energies' moved an energy of adsorption by up to 0.03 eV (1.8%), a wider cell (where the site was the same) by 0.02 eV (1.3%), and more held layers by 0.03 eV (1.8%), where the percentages are of those energies' mean size.", "method": "Plane-wave PAW DFT in our DFT code. rev-vdW-DF2 made the structures and vibrations, from starts that learned potentials proposed, and r²SCAN+rVV10, optB88-vdW and RPBE are single points on those structures. optB88-vdW is close kin to rev-vdW-DF2, so their agreement shows little, and RPBE has no dispersion, so it binds large fragments too weakly. A star marks what is adsorbed. Each fragment is alone in its cell on a clean face, where a film that grows is crowded and rough. Energies are electronic, with no zero-point energy unless they say so. The slab is Co30Si60, with its lowest 54 atoms held, in a cell of 1.21 nm² by 25 Å, with a dipole correction. Its k-mesh is 2×2 shifted for structures and 3×3 shifted for energies, which are extrapolated from a Gaussian smearing of 0.2 eV. Each energy had a search for lower electronic states. rev-vdW-DF2's also tested for a magnet, and the other methods have spin only where it found one. Wavenumbers are with the slab held still, so by the reduced mass the stretch of a bond to one of its atoms is too low, by up to about half where that atom is much the lighter. Reactants and products are each at their lowest found, and apart, from runs that aren't among those timed here. Atoms count as bonded within 1.22 times the sum of their covalent radii plus 0.1 Å, and hollows of different stacking aren't told apart.", "search": "The learned potential PET-MAD began 18 scans and 40 guesses with the bonds half made, and refined the lowest, which it also tried at 24 other places. Another learned potential climbed from 32 copies of the lowest tops. DFT tried 3 of the lowest paths, and a lower one may exist. Moves between sites and conformers are taken to be faster than the step. One calculator jumped between all these structures, which is the likely cause of any warning on its trajectory's energy.", "known_errors": ["Against 15 barriers of small molecules on Ru, Rh, Ir and NiAl, derived from measurements (three are those of functionals that match molecular beams, one of them RPBE), the mean absolute error was 0.41 eV (46% of the mean size) in rev-vdW-DF2, 0.50 (55%) in r²SCAN+rVV10, 0.35 (39%) in optB88-vdW and 0.16 (18%) in RPBE. On average rev-vdW-DF2 put the 7 from the gas 0.56 eV (77%) too low, the 5 splittings on the surface 0.29 eV (31%) too low and the 3 recombinations 0.28 eV (22%) too high. In rev-vdW-DF2, 29 differences between them of over 0.2 eV (0.87 on average) were 58% off, and 86% had the right sign. So rev-vdW-DF2 missed our pass mark (0.2 eV and 25%, with differences under 50% off and 85% right in sign). RPBE met it. Trends between faces are barely tested. No measured case had a halogen, a precursor or a large ligand, or was on Mo or a silicide.", "A random 162 steps were searched again on PET-MAD alone, about three times as hard and from another seed. In rev-vdW-DF2 its top was over 0.1 eV lower (about 14% of a typical barrier) in 24, and that much higher in 11. Only 10 of the lower ones were converged saddles that lead to the products, and those were at most 0.5 eV lower.", "As a test of the program alone, VASP made r²SCAN+rVV10 single points on the same structures for 1099 steps of smaller fragments without spin. Its barriers differed from our DFT code's by a mean 0.004 eV (0.6% of their mean size), and by at most 0.03."], "outcome": "The top is a saddle that was converged on DFT's forces, with a negative curvature along its mode. DFT relaxations from its two sides gave the structures before and after it. Those could stop at 0.05 eV/Å, so either may be a shelf and no true minimum.", "top_above_the_reactants_eV": {"rev-vdW-DF2": 1.88, "r²SCAN+rVV10": 2.19, "optB88-vdW": 1.94, "RPBE": 1.91, "range": "0.31 eV, 16% of their mean size (0.31 eV without RPBE)"}, "reaction_energy_eV": {"rev-vdW-DF2": 1.51, "r²SCAN+rVV10": 1.78, "optB88-vdW": 1.37, "RPBE": 1.52, "range": "0.41 eV, 27% of their mean size (0.41 eV without RPBE)", "signs": "agree"}, "rates": {"about": "By transition-state theory, at kT/h over the highest in free energy of the top and the two sides, with no tunnelling, diffusion or count of equivalent paths. Where two fragments meet, a constant is per site, and is to be multiplied by both coverages. The adsorbate's atoms vibrate harmonically on a rigid slab, with imaginary modes and those under 50 cm⁻¹ raised to that, which understates the entropy of what is loosely bound.", "°C": [200, 300, 400], "forward": {"rev-vdW-DF2_zero_point_change_to_the_top_eV": -0.1, "rev-vdW-DF2_prefactor_over_the_top_at_300_°C_per_s": "2.0e+13", "log10_rate_constant_per_s": {"rev-vdW-DF2": [-5.7, -2.3, 0.1], "r²SCAN+rVV10": [-9.0, -5.1, -2.3], "optB88-vdW": [-6.4, -2.8, -0.4], "RPBE": [-6.0, -2.5, -0.1], "range": [3.3, 2.8, 2.4], "range_without_RPBE": [3.3, 2.8, 2.4]}}, "backward": {"rev-vdW-DF2_zero_point_change_to_the_top_eV": -0.1, "rev-vdW-DF2_prefactor_over_the_top_at_300_°C_per_s": "1.4e+12", "log10_rate_constant_per_s": {"rev-vdW-DF2": [9.3, 9.8, 10.2], "r²SCAN+rVV10": [8.9, 9.5, 9.9], "optB88-vdW": [7.2, 8.1, 8.7], "RPBE": [9.2, 9.7, 10.1], "range": [2.1, 1.7, 1.5], "range_without_RPBE": [2.1, 1.7, 1.5]}}}, "in_rev-vdW-DF2": {"apart": {"SiCl*": "Si to 2 Co and 4 Si", "H*": "H to 1 Co and 1 Si", "HCl*": "Cl to 1 Co", "Si*": "Si to 2 Co and 2 Si"}, "along_the_path": {"before": {"eV_against_the_top_on_the_structures_mesh": -1.77, "parting_Si1–Cl2_Å": 2.08, "forming_Cl2–H3_Å": 4.24, "bonded": "Si to 2 Co and 4 Si; H to 1 Co and 1 Si"}, "top": {"eV_against_the_top_on_the_structures_mesh": 0.0, "parting_Si1–Cl2_Å": 2.56, "forming_Cl2–H3_Å": 1.47, "bonded": "Si to 2 Co and 4 Si"}, "after": {"eV_against_the_top_on_the_structures_mesh": -0.21, "parting_Si1–Cl2_Å": 4.58, "forming_Cl2–H3_Å": 1.31, "bonded": "Si to 2 Co and 4 Si"}}, "at_the_top": {"bonds_to_the_slab_Å": {"Si1–Co(s)": [2.44, 2.46], "Si1–Si(s)": [2.56, 2.56, 2.57, 2.57]}, "own_bonds_Å": {"Si1–Cl2": 2.56, "Cl2–H3": 1.47}, "bader_charge_e": 0.18, "bader_charges_e": {"Si1": 0.35, "Cl2": -0.38, "H3": 0.21}, "work_function_eV": {"clean": 5.09, "with_it": 4.94}, "d_band_centre_of_the_bonded_atoms_when_clean_eV": -1.17, "largest_move_of_a_slab_atom_Å": 0.4, "wavenumbers_cm-1": "529i 48 65 163 194 235 377 385 987", "structure_Å": "Si1 0.00 0.00 0.90; Cl2 -1.07 -0.39 3.19; H3 -1.93 -0.69 2.04; Co(s) 2.16 0.75 0.07; Co(s) -2.18 -0.77 0.08; Si(s) -1.84 1.54 0.02; Si(s) -0.49 -2.36 0.01; Si(s) 0.48 2.38 0.04; Si(s) 1.84 -1.57 0.06"}}, "run_times": ["a search for a fragment's poses with the learned potential PET-MAD (92 atoms): 361 s on 16 vCPUs (Intel Xeon).", "a search for a step's saddles with the learned potential PET-MAD (93 atoms): 2,233 s on 16 vCPUs (AMD EPYC).", "rev-vdW-DF2 search for a saddle and its ends in our DFT code, with the learned potential PET-MAD choosing the steps (93 atoms): 1,355 s on 16 vCPUs (Intel Xeon).", "rev-vdW-DF2 relaxation of a slab in our DFT code (90 atoms): 25 s on 16 vCPUs (AMD EPYC).", "rev-vdW-DF2 single point on a slab in our DFT code, with a search for lower electronic states, 3 runs (90 to 93 atoms): 59 to 470 s each on 16 vCPUs (AMD EPYC, Intel Xeon).", "r²SCAN+rVV10 single point on a slab in our DFT code, with a search for lower electronic states, 2 runs (90 to 93 atoms): 132 to 273 s each on 16 vCPUs (AMD EPYC, Intel Xeon).", "optB88-vdW single point on a slab in our DFT code, with a search for lower electronic states, 2 runs (90 to 93 atoms): 58 to 154 s each on 16 vCPUs (Intel Xeon).", "RPBE single point on a slab in our DFT code, with a search for lower electronic states, 2 runs (90 to 93 atoms): 38 to 44 s each on 16 vCPUs (AMD EPYC, Intel Xeon).", "searches for saddles and their ends with a learned potential, and not DFT (93 atoms): 30 s on one shared H100.", "rev-vdW-DF2 force constants of an adsorbate by finite differences in our DFT code (93 atoms): 402 s on 16 vCPUs (Intel Xeon)."]}